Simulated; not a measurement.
{"formula": "Sr3Pt4Ge2", "space_group": "C2/m", "property": "electric field gradients and quadrupole couplings", "method": {"name": "r²SCAN", "program": "dft", "known_error": "These runs use's own PAW data, which differ from the ground state's."}, "notes": ["The gradients are for atoms at rest. Vzz is the tensor's principal value of largest size. A coupling is the size of eQVzz/h, for the isotope's tabulated quadrupole moment Q (Stone, IAEA, INDC(NDS)-0833, 2021). A site's number counts its element's sites in the structure's order.", "Spin–orbit coupling is left out, which can move the gradients at and beside Pt. In our tests it moved some heavy elements' by next to nothing, and Bi's in Bi₂Se₃ by over half."], "caution": "Some of these results are doubtful; see the notes after them.", "values": {"sites": {"Sr1": {"Vzz_1e21_V_per_m2": -5.42, "asymmetry": 0.53, "isotope": "87Sr", "quadrupole_coupling_size_MHz": 39.9, "highest_NQR_line_MHz": 6.5}, "Sr2": {"Vzz_1e21_V_per_m2": -3.27, "asymmetry": 0.62, "isotope": "87Sr", "quadrupole_coupling_size_MHz": 24.1, "highest_NQR_line_MHz": 3.89}, "Pt1": {"Vzz_1e21_V_per_m2": 22.1, "asymmetry": 0.39, "Vzz_axis": "at 67° to its shortest bond (to Ge)"}, "Pt2": {"Vzz_1e21_V_per_m2": 32.8, "asymmetry": 0.3, "Vzz_axis": "at 84° to its shortest bond (to Ge)"}, "Ge": {"Vzz_1e21_V_per_m2": 7.74, "asymmetry": 0.1, "isotope": "73Ge", "quadrupole_coupling_size_MHz": 36.7, "highest_NQR_line_MHz": 6.11}}}, "structure": {"cell": {"a": 11.527, "b": 4.301, "c": 9.147, "beta": 112.14}, "sites": [["Sr", "2a", 0, 0, 0], ["Sr", "4i", 0.3841, 0, 0.3071], ["Pt", "4i", 0.163, 0, 0.4279], ["Pt", "4i", 0.2777, 0, 0.9306], ["Ge", "4i", 0.3394, 0, 0.701]], "relaxed_in": "r²SCAN", "starting_structure": "a calculated one from the Alexandria database"}, "ground_state": {"method": "r²SCAN", "program": "dft", "energy_above_hull_meV_per_atom": 77, "magnetic_order": "none"}, "notes_on_the_results": {"notes": ["By Löwdin's projections in the DFT code, Pt1's d orbitals hold 9.03 electrons, and dxy + dx²−y² − (dxz + dyz)/2 − dz² is −0.20, with z along the axis of Vzz; Pt2's d orbitals hold 9.11 electrons, and dxy + dx²−y² − (dxz + dyz)/2 − dz² is −0.12, with z along the axis of Vzz. These counts move charge from anions to cations, so they compare only between sites with like neighbours, and to about 0.03 electron. A positive imbalance makes Vzz more positive, but uneven p orbitals, which aren't counted, often outweigh it.", "The gradient at Pt1 and Pt2 is what is left of large parts that cancel.", "At Sr1, Sr2 and Ge, a coarser mesh of k-points may change the gradient by up to a quarter, or by 0.04 × 10²¹ V/m² where it is small.", "We haven't compared a gradient at Pt1 and Pt2 with measurement, so the known error doesn't cover it."]}, "run_times": {"this_property": ["r²SCAN single point with electric field gradients (9 atoms, 1,920 k-points): 50 s on 16 vCPUs (Intel Xeon).", "r²SCAN single point with electric field gradients on a coarser k-mesh as a check (9 atoms, 972 k-points): 2.1 min on 4 vCPUs (Intel Xeon).", "r²SCAN single point (9 atoms, 480 k-points): 21 s on 16 vCPUs (AMD EPYC).", "Together these used 27 vCPU-minutes."]}}